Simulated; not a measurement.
{"material": "amorphous Si₀.₇Al₀.₃O₀.₇₄N₀.₇₄ on SiGe₃", "family": "amorphous insulators on silicon, germanium and other cubic channels", "design": {"channel": "SiGe3", "host": "Si", "guest": "Al", "share": 0.3, "nitrogen": 0.5}, "what": "one periodic stack of amorphous Si₀.₇Al₀.₃O₀.₇₄N₀.₇₄ and SiGe₃(001), with two interfaces", "formula": "Al19Ge64N53O53Si68", "method": "A stack is periodic, with two abrupt interfaces on SiGe₃(001), and has no native oxide, interlayer, hydrogen or fixed charge. The insulator has just enough extra anions to take the electrons of the faces' cut bonds. The channel is an unstrained, ordered cell of eight atoms, and not a random alloy. The insulator was melted and quenched between the faces by the learned potential PET-MAD, with every mass set to 25 u, under restraints that keep the channel whole, its back bonds free of anions, the anions apart and the film unpolarised. Then r²SCAN relaxed it for up to about eight steps at one k-point, with the channel's inner planes held, and lined up the two sides by the potentials at their atoms. The insulator's edges are medians over 6 cells of the glass alone, which PET-MAD quenched and r²SCAN relaxed. They are from PBE0 with 1/ε∞ of exact exchange, in one snapshot of PET-MAD's zero-point and 300 K vibrations. The channel's edges are HSE06's at r²SCAN's lattice, with the valence edge raised as spin–orbit coupling raises r²SCAN's. The code is our DFT code, but for the channel's lattice and spin–orbit shift and the glass's ε∞, which are VASP's.", "check_against_measurements": {"summary": "This method failed its check, against internal photoemission from one group on 12 channels and photoemission from seven groups on silicon. Between channels, a change in the insulator's conduction edge over the channel's valence edge was 0.68 eV off (root mean square), where 0.5 was allowed and predicting no change gives 0.70. A change of insulator was 0.69 eV off for electrons, against 0.64, and 0.87 for holes, against 0.92. Without silica, both were about twice as far off as predicting no change. Against internal photoemission, the conduction edges of insulators other than silica lay 0.5 eV too low on silicon, on average, and 0.5 eV too high on germanium. Barriers for holes were 0.7 eV too high on average, and Al₂O₃'s and HfO₂'s on silicon 0.9 to 2.3 eV too high. Nine of the alloy channels weren't compared, SiGe among them. The channel's gap, which the barrier for electrons subtracts, is unchecked, as are the density, the permittivity and the bonds.", "properties": {}}, "caveats": ["The potential feels no long-range field, and it sets where the ions near the interface end up, and so the interface's dipole. Melting eight pairs again in r²SCAN moved their mean barriers by up to 0.7 eV, and the standard errors leave that out.", "A stack has a gap if r²SCAN gives it over 0.3 eV at its one k-point. The others are averaged in, and the mean is unsound if they are the majority.", "By our own rule, a cell is partly crystallised if its cations' strongest Bragg peak is over half a perfect crystal's. Glassy ones have 0.15 to 0.4 of it, and some lie between.", "The hybrid's gaps of these glasses can miss those of real films by about 2 eV either way. Silica's is 9.9 eV against a measured 8.9 (Afanas'ev and Stesmans, 2000)."], "this_stack": {"electron_barrier_ev": null, "hole_barrier_ev": null, "r2scan_gap_at_one_k_point_ev": 0.039}, "mean_of_all_stacks": {"electron_barrier_ev": null, "hole_barrier_ev": null, "percent_with_a_gap": 20.0}, "partly_crystallised": false, "strongest_bragg_peak_of_the_cations": 0.241, "mean_atom_of_the_channel_faces": {"bonds_to_insulator_anions": 1.875, "bonds_to_insulator_cations": 0.312, "bonds_along_the_face": 0.0, "share_with_under_four_bonds": 0.062}, "largest_force_left_ev_angstrom": 0.119, "quench_ps": 13.8, "structure_from_learned_potential": {"lattice_angstrom": [[11.229, 0.0, 0.0], [0.0, 11.229, 0.0], [0.0, 0.0, 32.785]], "sites_fractional": [["Ge", 0.9874, 0.0355, 0.4231], ["Ge", 0.2881, 0.2604, 0.433], ["Ge", 0.0452, 0.5148, 0.433], ["Ge", 0.2179, 0.7395, 0.4133], ["Ge", 0.5294, 0.0496, 0.4368], ["Ge", 0.7337, 0.2463, 0.4091], ["Ge", 0.465, 0.5, 0.4343], ["Ge", 0.7783, 0.798, 0.4427], ["Ge", 0.3831, 0.1265, 0.3851], ["Ge", 0.3644, 0.6126, 0.3792], ["Ge", 0.8672, 0.1244, 0.3701], ["Ge", 0.8795, 0.6268, 0.3931], ["Si", 0.1429, 0.3711, 0.3871], ["Si", 0.1113, 0.8943, 0.3818], ["Si", 0.6132, 0.4023, 0.3844], ["Si", 0.6224, 0.881, 0.3925], ["Si", 0.2527, 0.0037, 0.3434], ["Si", 0.2439, 0.4906, 0.3398], ["Si", 0.7374, 0.986, 0.3414], ["Si", 0.754, 0.5082, 0.3447], ["Ge", 0.0109, 0.2581, 0.3415], ["Ge", 0.994, 0.7515, 0.344], ["Ge", 0.5029, 0.2589, 0.3429], ["Ge", 0.5031, 0.7516, 0.3463], ["Ge", 0.1264, 0.1236, 0.2997], ["Ge", 0.3736, 0.3764, 0.2997], ["Ge", 0.1264, 0.6236, 0.2997], ["Ge", 0.3736, 0.8764, 0.2997], ["Ge", 0.6264, 0.1236, 0.2997], ["Ge", 0.8736, 0.3764, 0.2997], ["Ge", 0.6264, 0.6236, 0.2997], ["Ge", 0.8736, 0.8764, 0.2997], ["Ge", 0.0014, 0.9986, 0.2559], ["Ge", 0.2486, 0.2514, 0.2559], ["Ge", 0.0014, 0.4986, 0.2559], ["Ge", 0.2486, 0.7514, 0.2559], ["Ge", 0.5014, 0.9986, 0.2559], ["Ge", 0.7486, 0.2514, 0.2559], ["Ge", 0.5014, 0.4986, 0.2559], ["Ge", 0.7486, 0.7514, 0.2559], ["Ge", 0.3736, 0.1236, 0.2131], ["Ge", 0.3736, 0.6236, 0.2131], ["Ge", 0.8736, 0.1236, 0.2131], ["Ge", 0.8736, 0.6236, 0.2131], ["Si", 0.1264, 0.3764, 0.2131], ["Si", 0.1264, 0.8764, 0.2131], ["Si", 0.6264, 0.3764, 0.2131], ["Si", 0.6264, 0.8764, 0.2131], ["Si", 0.2486, 0.9986, 0.1713], ["Si", 0.2486, 0.4986, 0.1713], ["Si", 0.7486, 0.9986, 0.1713], ["Si", 0.7486, 0.4986, 0.1713], ["Ge", 0.0014, 0.2514, 0.1712], ["Ge", 0.0014, 0.7514, 0.1712], ["Ge", 0.5014, 0.2514, 0.1712], ["Ge", 0.5014, 0.7514, 0.1712], ["Ge", 0.1264, 0.1236, 0.1284], ["Ge", 0.3736, 0.3764, 0.1284], ["Ge", 0.1264, 0.6236, 0.1284], ["Ge", 0.3736, 0.8764, 0.1284], ["Ge", 0.6264, 0.1236, 0.1284], ["Ge", 0.8736, 0.3764, 0.1284], ["Ge", 0.6264, 0.6236, 0.1284], ["Ge", 0.8736, 0.8764, 0.1284], ["Ge", 0.0111, 0.9906, 0.087], ["Ge", 0.2651, 0.25, 0.0804], ["Ge", 0.0071, 0.495, 0.0845], ["Ge", 0.2626, 0.7385, 0.0808], ["Ge", 0.5064, 0.9938, 0.0864], ["Ge", 0.7544, 0.2543, 0.0823], ["Ge", 0.5093, 0.4874, 0.0812], ["Ge", 0.7559, 0.7437, 0.0857], ["Ge", 0.4056, 0.1128, 0.0366], ["Ge", 0.3942, 0.6086, 0.0332], ["Ge", 0.8911, 0.1201, 0.0457], ["Ge", 0.8847, 0.6224, 0.0422], ["Si", 0.141, 0.3916, 0.0401], ["Si", 0.1392, 0.8769, 0.0428], ["Si", 0.6415, 0.3762, 0.0335], ["Si", 0.6341, 0.8736, 0.0464], ["Si", 0.2544, 1.0, 0.0006], ["Si", 0.2524, 0.5037, 0.9867], ["Si", 0.7657, 0.9905, 0.0098], ["Si", 0.7506, 0.5296, 0.9947], ["Ge", 0.0496, 0.2219, 0.0076], ["Ge", 0.9951, 0.7716, 0.0012], ["Ge", 0.5734, 0.1993, 0.9889], ["Ge", 0.5498, 0.7389, 0.9961], ["N", 0.7289, 0.1897, 0.6962], ["Al", 0.5696, 0.6131, 0.9269], ["Si", 0.5314, 0.43, 0.5526], ["Si", 0.0129, 0.4576, 0.5295], ["N", 0.4916, 0.761, 0.9414], ["O", 0.8708, 0.321, 0.4243], ["Si", 0.5891, 0.5724, 0.8278], ["O", 0.7531, 0.1885, 0.57], ["N", 0.3709, 0.1046, 0.6491], ["Si", 0.5906, 0.0287, 0.7533], ["O", 0.1671, 0.9996, 0.4984], ["O", 0.8685, 0.9626, 0.4537], ["Si", 0.364, 0.3391, 0.7142], ["Si", 0.9446, 0.2812, 0.4654], ["N", 0.6926, 0.0784, 0.9736], ["O", 0.3377, 0.8324, 0.4324], ["O", 0.9081, 0.6245, 0.6689], ["Si", 0.3192, 0.0157, 0.9172], ["O", 0.2624, 0.3282, 0.6756], ["Si", 0.4949, 0.0583, 0.6247], ["O", 0.2064, 0.218, 0.5241], ["N", 0.0511, 0.1872, 0.8686], ["N", 0.6054, 0.1601, 0.637], ["Si", 0.6431, 0.8595, 0.6291], ["N", 0.9761, 0.7313, 0.9463], ["Al", 0.1504, 0.9241, 0.7086], ["Si", 0.2092, 0.2376, 0.9518], ["Si", 0.0801, 0.6241, 0.9293], ["Si", 0.7705, 0.6591, 0.6819], ["Al", 0.8786, 0.5415, 0.8334], ["N", 0.3311, 0.213, 0.7405], ["N", 0.0467, 0.1623, 0.4549], ["O", 0.8067, 0.4469, 0.9591], ["Si", 0.5361, 0.1535, 0.896], ["N", 0.6367, 0.3487, 0.5251], ["N", 0.4827, 0.6351, 0.4679], ["Si", 0.3027, 0.5953, 0.7062], ["N", 0.9901, 0.9286, 0.6378], ["O", 0.6981, 0.7012, 0.5121], ["N", 0.1954, 0.1391, 0.9932], ["Si", 0.2501, 0.2254, 0.7839], ["N", 0.1443, 0.7965, 0.8241], ["O", 0.1123, 0.6244, 0.8808], ["N", 0.6974, 0.1051, 0.7777], ["Si", 0.7698, 0.2239, 0.7445], ["N", 0.8398, 0.1966, 0.8264], ["Si", 0.7557, 0.1298, 0.6478], ["N", 0.1588, 0.574, 0.6884], ["Si", 0.7394, 0.5069, 0.7594], ["Si", 0.7131, 0.4852, 0.6153], ["O", 0.7613, 0.5636, 0.5799], ["Al", 0.3191, 0.7616, 0.9392], ["O", 0.595, 0.5978, 0.8763], ["N", 0.7402, 0.6208, 0.7287], ["N", 0.0134, 0.3148, 0.7], ["Si", 0.1866, 0.1274, 0.8645], ["N", 0.1297, 0.8514, 0.571], ["Al", 0.377, 0.8457, 0.7533], ["O", 0.4977, 0.4934, 0.9499], ["O", 0.3347, 0.7141, 0.7317], ["O", 0.3141, 0.7717, 0.8856], ["O", 0.2965, 0.9588, 0.7295], ["N", 0.7562, 0.7984, 0.6581], ["O", 0.9028, 0.1545, 0.749], ["O", 0.2326, 0.9763, 0.8737], ["O", 0.3696, 0.8528, 0.8129], ["O", 0.4928, 0.8269, 0.5112], ["O", 0.7257, 0.8926, 0.9228], ["O", 0.1105, 0.2226, 0.7698], ["Si", 0.331, 0.48, 0.7921], ["N", 0.0778, 0.0708, 0.7003], ["Si", 0.7815, 0.2937, 0.5355], ["Si", 0.1215, 0.6461, 0.832], ["Si", 0.1147, 0.8479, 0.6227], ["O", 0.8965, 0.0771, 0.926], ["N", 0.4758, 0.474, 0.8145], ["Si", 0.2173, 0.8986, 0.5328], ["Al", 0.0186, 0.7246, 0.5659], ["N", 0.7471, 0.9847, 0.615], ["O", 0.2755, 0.3112, 0.5973], ["N", 0.9006, 0.165, 0.6405], ["O", 0.3368, 0.9635, 0.5501], ["Al", 0.7467, 0.7107, 0.5636], ["N", 0.302, 0.3408, 0.8122], ["Si", 0.2603, 0.3336, 0.5502], ["Si", 0.5585, 0.6752, 0.5109], ["N", 0.2932, 0.3685, 0.9608], ["O", 0.0239, 0.493, 0.9381], ["N", 0.2797, 0.9218, 0.9559], ["Si", 0.6947, 0.0551, 0.5683], ["Si", 0.9373, 0.2864, 0.8477], ["Al", 0.3647, 0.0838, 0.7058], ["O", 0.0853, 0.831, 0.745], ["Si", 0.5791, 0.2095, 0.6861], ["O", 0.8951, 0.3834, 0.5486], ["N", 0.3256, 0.4715, 0.7392], ["O", 0.9889, 0.6421, 0.8112], ["O", 0.6647, 0.5665, 0.6549], ["Al", 0.8655, 0.0662, 0.795], ["O", 0.8575, 0.5549, 0.8868], ["Si", 0.2631, 0.8473, 0.8484], ["Si", 0.4331, 0.3468, 0.8413], ["O", 0.5706, 0.436, 0.6049], ["Si", 0.4688, 0.9784, 0.5307], ["N", 0.9301, 0.9289, 0.8036], ["N", 0.1557, 0.6247, 0.4446], ["Al", 0.5187, 0.4804, 0.6596], ["Si", 0.5237, 0.8295, 0.8136], ["Si", 0.4288, 0.3756, 0.934], ["Si", 0.0215, 0.0775, 0.6504], ["Al", 0.9264, 0.3269, 0.6526], ["Si", 0.7538, 0.047, 0.9256], ["Al", 0.6828, 0.1754, 0.8353], ["N", 0.2603, 0.1574, 0.9104], ["O", 0.075, 0.6957, 0.62], ["O", 0.2496, 0.1223, 0.8201], ["O", 0.6248, 0.7813, 0.5887], ["N", 0.477, 0.0802, 0.4907], ["N", 0.4071, 0.3571, 0.5357], ["N", 0.5409, 0.0378, 0.5725], ["Si", 0.1744, 0.1394, 0.4848], ["Si", 0.0439, 0.5948, 0.6554], ["Al", 0.131, 0.4108, 0.6838], ["N", 0.5258, 0.2286, 0.849], ["N", 0.5155, 0.2483, 0.9382], ["Si", 0.8941, 0.4522, 0.9189], ["O", 0.5373, 0.6911, 0.8042], ["Si", 0.8595, 0.8711, 0.6214], ["O", 0.5836, 0.867, 0.8548], ["O", 0.2325, 0.5754, 0.8105], ["N", 0.7287, 0.5417, 0.81], ["Al", 0.5617, 0.8856, 0.9067], ["N", 0.2144, 0.632, 0.9572], ["N", 0.0566, 0.2561, 0.9518], ["N", 0.5335, 0.9001, 0.7677], ["O", 0.5243, 0.9235, 0.6451], ["N", 0.4289, 0.3421, 0.4498], ["O", 0.4018, 0.5731, 0.6702], ["N", 0.6678, 0.1374, 0.4444], ["N", 0.8769, 0.7918, 0.5785], ["O", 0.9993, 0.5985, 0.537], ["O", 0.525, 0.5762, 0.5455], ["Si", 0.0351, 0.1924, 0.7282], ["N", 0.5017, 0.3416, 0.6903], ["Al", 0.499, 0.265, 0.4982], ["N", 0.8855, 0.3156, 0.8973], ["N", 0.8467, 0.2152, 0.497], ["O", 0.9664, 0.4113, 0.8266], ["Al", 0.3751, 0.763, 0.4774], ["O", 0.1478, 0.4262, 0.5453], ["N", 0.7475, 0.3641, 0.7522], ["Al", 0.2574, 0.208, 0.6341], ["O", 0.8515, 0.8782, 0.9898], ["O", 0.7924, 0.3832, 0.6338], ["N", 0.6913, 0.6567, 0.9676], ["Si", 0.9707, 0.2006, 0.9146], ["O", 0.3932, 0.3914, 0.8868], ["N", 0.6777, 0.1046, 0.8875], ["N", 0.0095, 0.4159, 0.4781], ["O", 0.7274, 0.9967, 0.5248], ["Si", 0.0336, 0.8405, 0.7905], ["Al", 0.7783, 0.073, 0.482], ["O", 0.2521, 0.7806, 0.5078], ["N", 0.4645, 0.0193, 0.9074], ["O", 0.1262, 0.1341, 0.6231], ["N", 0.5241, 0.0931, 0.7152], ["O", 0.1995, 0.8616, 0.6613], ["Al", 0.812, 0.7747, 0.9482], ["O", 0.035, 0.4538, 0.6386]]}, "structure_after_r2scan": {"lattice_angstrom": [[11.229, 0.0, 0.0], [0.0, 11.229, 0.0], [0.0, 0.0, 32.785]], "sites_fractional": [["Ge", 0.9778, 0.0352, 0.4246], ["Ge", 0.2808, 0.2541, 0.4348], ["Ge", 0.0449, 0.5114, 0.4367], ["Ge", 0.2124, 0.7365, 0.4146], ["Ge", 0.5202, 0.0497, 0.439], ["Ge", 0.7265, 0.2453, 0.4113], ["Ge", 0.4544, 0.4974, 0.4365], ["Ge", 0.7795, 0.802, 0.4423], ["Ge", 0.3784, 0.1239, 0.3851], ["Ge", 0.3631, 0.6117, 0.3801], ["Ge", 0.8598, 0.1254, 0.3711], ["Ge", 0.8807, 0.6211, 0.3931], ["Si", 0.1403, 0.3675, 0.3879], ["Si", 0.1055, 0.8936, 0.3833], ["Si", 0.6079, 0.4018, 0.3862], ["Si", 0.6198, 0.8799, 0.394], ["Si", 0.2486, 0.0007, 0.3437], ["Si", 0.2422, 0.489, 0.3406], ["Si", 0.7356, 0.9834, 0.3419], ["Si", 0.7498, 0.5051, 0.3452], ["Ge", 0.0081, 0.256, 0.3423], ["Ge", 0.9921, 0.7509, 0.3443], ["Ge", 0.5009, 0.2572, 0.3437], ["Ge", 0.5024, 0.7509, 0.3465], ["Ge", 0.1264, 0.1236, 0.2997], ["Ge", 0.3736, 0.3764, 0.2997], ["Ge", 0.1264, 0.6236, 0.2997], ["Ge", 0.3736, 0.8764, 0.2997], ["Ge", 0.6264, 0.1236, 0.2997], ["Ge", 0.8736, 0.3764, 0.2997], ["Ge", 0.6264, 0.6236, 0.2997], ["Ge", 0.8736, 0.8764, 0.2997], ["Ge", 0.0014, 0.9986, 0.2559], ["Ge", 0.2486, 0.2514, 0.2559], ["Ge", 0.0014, 0.4986, 0.2559], ["Ge", 0.2486, 0.7514, 0.2559], ["Ge", 0.5014, 0.9986, 0.2559], ["Ge", 0.7486, 0.2514, 0.2559], ["Ge", 0.5014, 0.4986, 0.2559], ["Ge", 0.7486, 0.7514, 0.2559], ["Ge", 0.3736, 0.1236, 0.2131], ["Ge", 0.3736, 0.6236, 0.2131], ["Ge", 0.8736, 0.1236, 0.2131], ["Ge", 0.8736, 0.6236, 0.2131], ["Si", 0.1264, 0.3764, 0.2131], ["Si", 0.1264, 0.8764, 0.2131], ["Si", 0.6264, 0.3764, 0.2131], ["Si", 0.6264, 0.8764, 0.2131], ["Si", 0.2486, 0.9986, 0.1713], ["Si", 0.2486, 0.4986, 0.1713], ["Si", 0.7486, 0.9986, 0.1713], ["Si", 0.7486, 0.4986, 0.1713], ["Ge", 0.0014, 0.2514, 0.1712], ["Ge", 0.0014, 0.7514, 0.1712], ["Ge", 0.5014, 0.2514, 0.1712], ["Ge", 0.5014, 0.7514, 0.1712], ["Ge", 0.1264, 0.1236, 0.1284], ["Ge", 0.3736, 0.3764, 0.1284], ["Ge", 0.1264, 0.6236, 0.1284], ["Ge", 0.3736, 0.8764, 0.1284], ["Ge", 0.6264, 0.1236, 0.1284], ["Ge", 0.8736, 0.3764, 0.1284], ["Ge", 0.6264, 0.6236, 0.1284], ["Ge", 0.8736, 0.8764, 0.1284], ["Ge", 0.0047, 0.9951, 0.0874], ["Ge", 0.2612, 0.2516, 0.0806], ["Ge", 0.0017, 0.4991, 0.0853], ["Ge", 0.2568, 0.7417, 0.0816], ["Ge", 0.501, 0.9981, 0.087], ["Ge", 0.7495, 0.2574, 0.0831], ["Ge", 0.5026, 0.4913, 0.0817], ["Ge", 0.7517, 0.746, 0.0859], ["Ge", 0.3955, 0.1131, 0.0371], ["Ge", 0.3805, 0.6098, 0.0339], ["Ge", 0.8801, 0.1208, 0.0461], ["Ge", 0.8759, 0.623, 0.0418], ["Si", 0.1318, 0.3917, 0.0413], ["Si", 0.1295, 0.8783, 0.0438], ["Si", 0.6309, 0.3772, 0.0347], ["Si", 0.625, 0.8748, 0.0477], ["Si", 0.2406, 0.0043, 0.0021], ["Si", 0.2368, 0.5045, 0.9877], ["Si", 0.7526, 0.9931, 0.0106], ["Si", 0.7355, 0.5319, 0.9957], ["Ge", 0.0353, 0.2247, 0.0088], ["Ge", 0.9815, 0.777, 0.0016], ["Ge", 0.5589, 0.2019, 0.99], ["Ge", 0.5352, 0.7419, 0.9976], ["N", 0.7044, 0.1889, 0.6994], ["Al", 0.5502, 0.6139, 0.9288], ["Si", 0.5167, 0.4296, 0.5546], ["Si", 0.0001, 0.4567, 0.5323], ["N", 0.4731, 0.7624, 0.9435], ["O", 0.862, 0.32, 0.4273], ["Si", 0.5637, 0.5718, 0.8297], ["O", 0.7369, 0.1862, 0.5722], ["N", 0.3485, 0.099, 0.6511], ["Si", 0.5642, 0.0281, 0.7562], ["O", 0.1523, 0.997, 0.5017], ["O", 0.8525, 0.9601, 0.4544], ["Si", 0.3392, 0.336, 0.7156], ["Si", 0.9344, 0.2795, 0.4681], ["N", 0.677, 0.0812, 0.9751], ["O", 0.3261, 0.829, 0.4366], ["O", 0.8857, 0.6191, 0.672], ["Si", 0.2992, 0.0166, 0.9184], ["O", 0.2383, 0.326, 0.677], ["Si", 0.4738, 0.054, 0.6267], ["O", 0.1934, 0.2196, 0.5248], ["N", 0.0319, 0.1921, 0.8694], ["N", 0.5831, 0.1554, 0.6401], ["Si", 0.6235, 0.8564, 0.6304], ["N", 0.9596, 0.7353, 0.9472], ["Al", 0.1218, 0.9185, 0.713], ["Si", 0.1913, 0.2393, 0.9528], ["Si", 0.0604, 0.6253, 0.9306], ["Si", 0.7484, 0.6556, 0.6836], ["Al", 0.8549, 0.5482, 0.8348], ["N", 0.3046, 0.2101, 0.7419], ["N", 0.0347, 0.1591, 0.4575], ["O", 0.7844, 0.4479, 0.9594], ["Si", 0.516, 0.1544, 0.8972], ["N", 0.623, 0.3474, 0.5278], ["N", 0.4668, 0.6301, 0.4709], ["Si", 0.2789, 0.5926, 0.7083], ["N", 0.9691, 0.9261, 0.6406], ["O", 0.6845, 0.7005, 0.5134], ["N", 0.179, 0.1418, 0.9945], ["Si", 0.2259, 0.2226, 0.7854], ["N", 0.1209, 0.797, 0.8274], ["O", 0.0887, 0.6183, 0.8817], ["N", 0.6732, 0.1018, 0.7807], ["Si", 0.7461, 0.2166, 0.7478], ["N", 0.8195, 0.1985, 0.8272], ["Si", 0.733, 0.127, 0.6509], ["N", 0.1347, 0.5709, 0.6915], ["Si", 0.7146, 0.502, 0.7619], ["Si", 0.6926, 0.4827, 0.6182], ["O", 0.7432, 0.5609, 0.583], ["Al", 0.2998, 0.7634, 0.9414], ["O", 0.5717, 0.5958, 0.8782], ["N", 0.7177, 0.6139, 0.7308], ["N", 0.9889, 0.3131, 0.7038], ["Si", 0.1665, 0.1287, 0.8656], ["N", 0.1137, 0.8496, 0.575], ["Al", 0.3526, 0.8428, 0.7555], ["O", 0.4795, 0.4938, 0.9519], ["O", 0.3115, 0.7094, 0.7352], ["O", 0.2913, 0.7731, 0.8881], ["O", 0.2699, 0.9556, 0.7331], ["N", 0.7353, 0.7941, 0.6599], ["O", 0.879, 0.1473, 0.7513], ["O", 0.2105, 0.9769, 0.8758], ["O", 0.3467, 0.8513, 0.8155], ["O", 0.4768, 0.8213, 0.5141], ["O", 0.7062, 0.8955, 0.9247], ["O", 0.0847, 0.2176, 0.7733], ["Si", 0.3073, 0.4771, 0.7935], ["N", 0.0555, 0.0677, 0.7033], ["Si", 0.7679, 0.2922, 0.538], ["Si", 0.1016, 0.6471, 0.8336], ["Si", 0.0943, 0.8443, 0.6265], ["O", 0.8773, 0.0823, 0.9271], ["N", 0.4512, 0.4737, 0.8165], ["Si", 0.2009, 0.8952, 0.5364], ["Al", 0.0013, 0.7236, 0.5684], ["N", 0.7274, 0.9818, 0.6174], ["O", 0.2625, 0.3032, 0.5986], ["N", 0.8774, 0.1617, 0.6444], ["O", 0.3221, 0.96, 0.5522], ["Al", 0.7292, 0.7072, 0.5657], ["N", 0.2787, 0.3382, 0.8139], ["Si", 0.2472, 0.3326, 0.552], ["Si", 0.5444, 0.6743, 0.5129], ["N", 0.2761, 0.3701, 0.962], ["O", 0.0006, 0.4968, 0.9408], ["N", 0.261, 0.9242, 0.9576], ["Si", 0.678, 0.053, 0.5705], ["Si", 0.9171, 0.2907, 0.8479], ["Al", 0.3377, 0.0788, 0.7076], ["O", 0.052, 0.8263, 0.749], ["Si", 0.5543, 0.2069, 0.6886], ["O", 0.8821, 0.3819, 0.551], ["N", 0.3008, 0.4676, 0.7411], ["O", 0.9653, 0.6555, 0.812], ["O", 0.6424, 0.5636, 0.6577], ["Al", 0.8435, 0.0601, 0.7979], ["O", 0.8364, 0.5611, 0.8883], ["Si", 0.2401, 0.8477, 0.8507], ["Si", 0.4103, 0.3456, 0.8427], ["O", 0.5505, 0.4343, 0.6074], ["Si", 0.4536, 0.9748, 0.5327], ["N", 0.8977, 0.919, 0.8088], ["N", 0.1506, 0.625, 0.4478], ["Al", 0.495, 0.4777, 0.6616], ["Si", 0.5003, 0.8284, 0.8158], ["Si", 0.4113, 0.3763, 0.9353], ["Si", 0.9994, 0.075, 0.6532], ["Al", 0.9044, 0.3236, 0.6556], ["Si", 0.7352, 0.05, 0.9265], ["Al", 0.6614, 0.1764, 0.8362], ["N", 0.2404, 0.1582, 0.9116], ["O", 0.0527, 0.693, 0.623], ["O", 0.2302, 0.119, 0.8215], ["O", 0.6062, 0.7778, 0.5902], ["N", 0.466, 0.0772, 0.4926], ["N", 0.393, 0.3576, 0.5375], ["N", 0.5244, 0.0347, 0.5745], ["Si", 0.1624, 0.1353, 0.487], ["Si", 0.0214, 0.5912, 0.6579], ["Al", 0.107, 0.4079, 0.6867], ["N", 0.5051, 0.2288, 0.8504], ["N", 0.497, 0.249, 0.9398], ["Si", 0.8734, 0.4562, 0.9197], ["O", 0.5132, 0.6903, 0.8064], ["Si", 0.84, 0.8681, 0.6234], ["O", 0.5618, 0.8651, 0.8568], ["O", 0.2075, 0.5725, 0.8116], ["N", 0.7045, 0.5416, 0.8121], ["Al", 0.5418, 0.887, 0.9084], ["N", 0.1955, 0.632, 0.9585], ["N", 0.0387, 0.2578, 0.9531], ["N", 0.5091, 0.8984, 0.77], ["O", 0.5047, 0.9193, 0.647], ["N", 0.4152, 0.3404, 0.4527], ["O", 0.3787, 0.5711, 0.6724], ["N", 0.6559, 0.1402, 0.4471], ["N", 0.8589, 0.7894, 0.5806], ["O", 0.9854, 0.5978, 0.5389], ["O", 0.5128, 0.5759, 0.548], ["Si", 0.0114, 0.1888, 0.7309], ["N", 0.4781, 0.3397, 0.6925], ["Al", 0.4863, 0.2641, 0.5009], ["N", 0.868, 0.3204, 0.8979], ["N", 0.8358, 0.2141, 0.4997], ["O", 0.9426, 0.4184, 0.8275], ["Al", 0.3564, 0.7553, 0.4813], ["O", 0.1343, 0.4258, 0.549], ["N", 0.7226, 0.3576, 0.7581], ["Al", 0.2362, 0.2047, 0.636], ["O", 0.837, 0.8812, 0.9904], ["O", 0.7705, 0.3803, 0.637], ["N", 0.6742, 0.659, 0.9697], ["Si", 0.9524, 0.2052, 0.9154], ["O", 0.3729, 0.3902, 0.8884], ["N", 0.6581, 0.1075, 0.8888], ["N", 0.0009, 0.414, 0.4809], ["O", 0.7132, 0.9952, 0.5269], ["Si", 0.9989, 0.8254, 0.7949], ["Al", 0.7649, 0.0734, 0.4848], ["O", 0.2342, 0.7765, 0.5117], ["N", 0.4448, 0.0205, 0.9092], ["O", 0.103, 0.134, 0.6262], ["N", 0.4979, 0.0919, 0.7182], ["O", 0.1753, 0.8554, 0.6662], ["Al", 0.7955, 0.7778, 0.9488], ["O", 0.012, 0.4499, 0.6414]]}, "definitions": "The barrier for holes is the channel's valence edge less the insulator's, and that for electrons is the insulator's conduction edge less the channel's. By our own rule, the glass's valence edge passes over one filled level for every 20 anions, which in oxides usually puts it 0.2 to 0.7 eV under the highest, and with nitrogen can put it further. Its conduction edge passes over up to as many empty levels that are spread over fewer than ten atoms.", "notes_on_the_results": {"why_null": "Most of this design's stacks have no gap, so charge can cross their interfaces and pin the line-up. The mean barriers are left null, as are those of each stack with no gap."}, "run_times": ["r²SCAN and HSE06 on the channel's crystal in our DFT code (8 atoms): 227 s on 16 vCPUs (AMD EPYC).", "melt, quench and vibrations of the glass with PET-MAD, 6 runs (124 atoms): 2,562 to 3,800 s each on 4 vCPUs (AMD EPYC).", "r²SCAN relaxation of the glass in our DFT code, 6 runs (124 atoms): 82 to 322 s each on 16 vCPUs (AMD EPYC, Intel Xeon).", "levels of the glass in our DFT code, once with HSE06 and twice with dielectric-dependent PBE0, 6 runs (124 atoms): 240 to 288 s each on 16 vCPUs (AMD EPYC).", "melt and quench of the insulator on the channel with PET-MAD, 10 runs (257 atoms): 611 to 1,524 s each on 16 vCPUs (AMD EPYC, Intel Xeon).", "r²SCAN relaxation of the stack in our DFT code, 10 runs (257 atoms): 231 to 495 s each on 16 vCPUs (AMD EPYC, Intel Xeon)."]}